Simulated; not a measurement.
{"material": "Cu(111) on HfN(001) (rock salt structure)", "family": "metal films on conducting carbides and nitrides", "design": {"metal": "Cu(111)", "substrate": "HfN(001)"}, "interface": "Cu(111) on HfN(001) (rock salt structure)", "metal_structure": "fcc", "model": "A clean film on a clean face, at 0 K. It is strained to a common cell with at least six of its atoms to a layer, and never to a smaller one or a multiple of that, even where the two lattices match, so it usually meets the face at many different sites. The work of adhesion is the work to part them, or twice the metal's surface energy if that is less. The contact angle follows from it by the Young–Dupré equation.", "method": "r²SCAN+rVV10 with PAW at 450 eV, in the DFT code. The learned potential PET-MAD searched for the face's reconstruction and the film's placing, and DFT relaxed the lowest that it found, with the ceramic's lower half held and the film's outer layers rigid. There is no dipole correction. Each material's crystal and surface energy, and an insulator's band edges, were calculated once beforehand, and aren't among this design's timed runs.", "check_against_measurements": {"summary": "The work of adhesion was compared with published wetting, mostly read at second hand (Samsonov 1980, Xiao 1996, Nicholas 1998, Frage 2002, and others). Nearly all is of liquid drops, whose works were divided by 0.78, the median ratio of the liquids' measured tensions to the calculated surface energies. Only six pairs on these crystals were scored, too few for a verdict. Changes between Ag, Cu, Co and Ni on TiN were 0.89 J/m² off, against 1.68 for predicting none. The one change of substrate was 2.7 J/m² off, against a single doubtful angle for Co on ZrN, so the least change is supported only for a change of metal. On TiN and TiC, Ag, Cu, Co and Sn came out 0.5 to 1.2 J/m² too high. Pairs that reacted in the laboratory or were disputed were left out, though some are allowed here, such as Co on TiC. The angle was not scored, and the height is unchecked. Those six are all on the rock salt structure. Two that were found later, Cu on Mo₂C and Ag on Ti₂SnC, were missed by 0.1 and 0.2 J/m². The second was calculated to wet fully, so its value is just twice silver's surface energy. The other structures are unchecked, as are films of Sb, Bi and compounds.", "properties": {"work of adhesion": {"bar": "missed, with an error in a change of 1.30 J/m² where at most 0.45 was allowed, on 4 independent changes where 8 were needed", "least_change_taken_as_resolved": "1.5 J/m²"}}}, "work_of_adhesion_J_per_m2": 2.86, "work_to_part_J_per_m2": 2.86, "work_to_part_before_sides_relax_J_per_m2": 3.79, "work_to_part_by_PET_MAD_J_per_m2": 1.9, "contact_angle_degrees": 57, "metal_surface_energy_J_per_m2": 1.85, "ceramic_surface_energy_mean_of_both_faces_J_per_m2": 2.04, "first_layer_above_highest_ceramic_atom_angstrom": 2.36, "first_layer_to_nearest_ceramic_atom": {"Cu–N": {"least_angstrom": 2.36, "mean_angstrom": 2.96}, "Cu–Hf": {"least_angstrom": 2.57, "mean_angstrom": 2.75}}, "area_angstrom2": 51.0, "film_principal_strains": [0.0353, -0.0038], "angle_as_laid_between_film_shortest_in_plane_bond_and_face_shortest_repeat_degrees": 15.9, "k_mesh": [6, 2, 1], "structure_relaxed_by_PET_MAD": {"cell_angstrom": [[3.193, 3.193, 0.0], [-6.385, 9.578, 0.0], [0.0, 0.0, 26.619]], "elements": ["N", "N", "N", "N", "N", "Hf", "Hf", "Hf", "Hf", "Hf", "N", "N", "N", "N", "N", "Hf", "Hf", "Hf", "Hf", "Hf", "N", "N", "N", "N", "N", "Hf", "Hf", "Hf", "Hf", "Hf", "N", "N", "N", "N", "N", "Hf", "Hf", "Hf", "Hf", "Hf", "Cu", "Cu", "Cu", "Cu", "Cu", "Cu", "Cu", "Cu", "Cu", "Cu", "Cu", "Cu", "Cu", "Cu", "Cu", "Cu", "Cu", "Cu", "Cu", "Cu", "Cu", "Cu", "Cu", "Cu", "Cu", "Cu", "Cu", "Cu", "Cu", "Cu", "Cu", "Cu", "Cu", "Cu", "Cu", "Cu"], "positions_angstrom": [[-1.596, 7.981, 5.5], [-4.789, 7.981, 5.5], [-4.789, 11.174, 5.5], [1.596, 4.788, 5.5], [-1.596, 4.788, 5.5], [-3.192, 6.385, 5.663], [-3.192, 9.578, 5.663], [-3.192, 12.77, 5.663], [0.0, 3.192, 5.663], [0.0, 6.385, 5.663], [-3.193, 6.385, 7.816], [-3.193, 9.578, 7.816], [0.0, 0.0, 7.816], [-0.0, 3.193, 7.816], [-0.0, 6.385, 7.816], [-1.596, 7.982, 7.816], [-4.789, 7.982, 7.816], [1.596, 1.596, 7.816], [1.596, 4.789, 7.816], [-1.596, 4.789, 7.816], [-1.595, 7.983, 10.198], [-4.789, 7.984, 10.181], [1.601, 1.595, 10.188], [1.595, 4.793, 10.189], [-1.594, 4.79, 10.181], [-3.194, 6.386, 10.076], [-3.191, 9.575, 10.067], [-0.003, 0.002, 10.07], [-0.0, 3.192, 10.07], [-0.004, 6.389, 10.067], [-3.192, 6.385, 12.252], [-3.188, 9.576, 12.297], [3.193, 3.194, 12.27], [0.002, 3.192, 12.267], [-0.002, 6.39, 12.298], [-1.598, 7.983, 12.549], [-4.791, 7.985, 12.463], [-4.791, 11.177, 12.495], [1.598, 4.788, 12.498], [-1.594, 4.787, 12.463], [-4.45, 14.036, 15.111], [-1.946, 14.724, 15.106], [-2.7, 12.272, 14.841], [-6.241, 15.82, 14.613], [-3.707, 16.477, 14.854], [-7.98, 17.574, 15.162], [-5.508, 18.288, 15.002], [-6.542, 22.505, 14.626], [-7.27, 20.051, 15.009], [-3.42, 15.066, 17.072], [-4.112, 12.563, 17.071], [-1.666, 13.216, 16.997], [-5.239, 16.758, 16.94], [-2.767, 17.514, 17.0], [-6.947, 18.616, 17.084], [-4.48, 19.272, 17.048], [-8.804, 20.327, 16.94], [-6.287, 21.085, 17.048], [-2.403, 16.07, 19.064], [-3.113, 13.587, 19.064], [-3.822, 11.104, 19.064], [-4.177, 17.844, 19.064], [-4.886, 15.361, 19.064], [-5.951, 19.618, 19.064], [-6.66, 17.134, 19.064], [-7.724, 21.391, 19.064], [-8.434, 18.908, 19.064], [-4.532, 13.942, 21.119], [-2.049, 14.651, 21.119], [-2.758, 12.168, 21.119], [-6.305, 15.715, 21.119], [-3.822, 16.425, 21.119], [-8.079, 17.489, 21.119], [-5.596, 18.199, 21.119], [-6.66, 22.455, 21.119], [-7.37, 19.972, 21.119]]}, "structure_relaxed_by_DFT": {"cell_angstrom": [[3.193, 3.193, 0.0], [-6.385, 9.578, 0.0], [0.0, 0.0, 26.619]], "elements": ["N", "N", "N", "N", "N", "Hf", "Hf", "Hf", "Hf", "Hf", "N", "N", "N", "N", "N", "Hf", "Hf", "Hf", "Hf", "Hf", "N", "N", "N", "N", "N", "Hf", "Hf", "Hf", "Hf", "Hf", "N", "N", "N", "N", "N", "Hf", "Hf", "Hf", "Hf", "Hf", "Cu", "Cu", "Cu", "Cu", "Cu", "Cu", "Cu", "Cu", "Cu", "Cu", "Cu", "Cu", "Cu", "Cu", "Cu", "Cu", "Cu", "Cu", "Cu", "Cu", "Cu", "Cu", "Cu", "Cu", "Cu", "Cu", "Cu", "Cu", "Cu", "Cu", "Cu", "Cu", "Cu", "Cu", "Cu", "Cu"], "positions_angstrom": [[-1.596, 7.981, 5.5], [-4.789, 7.981, 5.5], [-4.789, 11.174, 5.5], [1.596, 4.788, 5.5], [-1.596, 4.788, 5.5], [-3.192, 6.385, 5.663], [-3.192, 9.578, 5.663], [-3.192, 12.77, 5.663], [0.0, 3.192, 5.663], [0.0, 6.385, 5.663], [-3.193, 6.385, 7.816], [-3.193, 9.578, 7.816], [0.0, 0.0, 7.816], [0.0, 3.193, 7.816], [0.0, 6.385, 7.816], [-1.596, 7.982, 7.816], [-4.789, 7.982, 7.816], [1.596, 1.596, 7.816], [1.596, 4.789, 7.816], [-1.596, 4.789, 7.816], [-1.597, 7.982, 10.175], [-4.788, 7.982, 10.17], [1.596, 1.597, 10.173], [1.597, 4.789, 10.174], [-1.596, 4.789, 10.17], [-3.193, 6.385, 10.07], [-3.189, 9.575, 10.072], [-0.002, 0.002, 10.066], [0.001, 3.191, 10.066], [-0.002, 6.388, 10.073], [-3.192, 6.386, 12.226], [-3.194, 9.58, 12.256], [3.194, 3.192, 12.231], [-0.002, 3.194, 12.23], [0.002, 6.385, 12.257], [-1.598, 7.981, 12.549], [-4.791, 7.984, 12.474], [-4.793, 11.177, 12.509], [1.6, 4.786, 12.513], [-1.595, 4.788, 12.473], [-4.467, 14.05, 15.087], [-1.939, 14.716, 15.082], [-2.712, 12.284, 14.834], [-6.254, 15.825, 14.609], [-3.708, 16.472, 14.849], [-7.986, 17.578, 15.122], [-5.51, 18.287, 14.993], [-6.546, 22.501, 14.62], [-7.283, 20.059, 15.0], [-3.424, 15.063, 17.035], [-4.128, 12.572, 17.034], [-1.674, 13.216, 16.97], [-5.248, 16.759, 16.924], [-2.779, 17.52, 16.974], [-6.961, 18.615, 17.048], [-4.494, 19.28, 17.011], [-8.817, 20.331, 16.926], [-6.292, 21.085, 17.011], [-2.395, 16.067, 19.015], [-3.104, 13.584, 19.015], [-3.814, 11.101, 19.015], [-4.169, 17.841, 19.015], [-4.878, 15.358, 19.015], [-5.942, 19.615, 19.015], [-6.652, 17.132, 19.015], [-7.716, 21.388, 19.015], [-8.426, 18.905, 19.015], [-4.523, 13.939, 21.071], [-2.04, 14.648, 21.071], [-2.75, 12.165, 21.071], [-6.297, 15.713, 21.071], [-3.814, 16.422, 21.071], [-8.071, 17.486, 21.071], [-5.588, 18.196, 21.071], [-6.652, 22.453, 21.071], [-7.361, 19.969, 21.071]]}, "run_times": ["search of a film's placings with PET-MAD (76 atoms): 41 s on 16 vCPUs (Intel Xeon).", "r²SCAN+rVV10 relaxation of a slab, 5 runs (36 to 76 atoms): 31 to 264 s each on 16 vCPUs (AMD EPYC)."]}